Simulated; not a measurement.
{"material": "amorphous SiO₂/largely crystalline HfO₂ with an oxide layer of 75% Mg and 25% Li", "family": "dipole layers between amorphous silica and largely crystalline hafnia", "design": {"dopant": "Mg", "codopant": "Li", "share": 25}, "added_cations_1e14_per_cm2": {"Li": 1.81, "Mg": 5.44}, "method": "Learned potentials made this structure. NEP89 quenched the two films, and PET-MAD relaxed them, and then, with every mass set to 25 u, melted the middle of the stack at 5000 K, held it at 3200 K for 4.5 ps, cooled it to 1400 K in 9 ps and then to 100 K, and relaxed it. r²SCAN at 500 eV (PAW, Γ point, dipole correction) then relaxed it for up to 12 steps, towards 0.12 eV/Å. Atoms tagged 0 stayed where the potentials put them, and those tagged 2 moved as one body. The undoped stacks' and crystalline oxides' values were calculated beforehand in the DFT code, with the same PAW files. A threshold shift is the vacuum step of a blank, which is the same stack with a layer of HfO₂, less this stack's.", "check_against_measurements": "This method missed its check: for six elements, differences between mean shifts were 0.32 V off, where 0.25 was allowed and predicting no change gives 0.44. That supports a large change's direction, and not its size. The other quantities are unchecked. No measured shift was compared for Li.", "limits": "There is no silicon channel, gate metal or fixed charge, and the layer was put at the interface by hand. The potentials have no explicit long-range electrostatics. PET-MAD's energies favour large dipoles more than r²SCAN's do, so it probably exaggerates differences between layers. The slab's free faces can set its gap. The melt's height is fixed by an assumed volume for each oxide, which the added thickness mostly repeats.", "note": "This is one small glass. Its step scatters from glass to glass by 0.6 to 1.2 V, depending on the layer, so only the mean of many is a prediction. A state's shares are as the DFT code divides it among the atoms, and another division would give other shares.", "zero_of_the_shifts": "The blank only adds HfO₂ to HfO₂, which should shift nothing, yet its vacuum step lies 0.26 ± 0.05 V from that of the stack with no layer, for an unknown cause. So the zero of these shifts is unsure by about that much, and those from the blank were mostly more negative than the measured ones.", "threshold_shift_of_all_cells_V": {"mean": -0.521, "standard_error": 0.086, "cells": 126, "mean_from_the_stack_with_no_layer": -0.262}, "r2SCAN": {"vacuum_step_hafnia_less_silica_eV": -1.037, "slab_gap_eV": 4.148, "highest_filled_state_shares": {"O": 0.94, "Si": 0.04, "Hf": 0.0, "Li": 0.02, "Mg": 0.0}, "lowest_empty_state_shares": {"O": 0.4, "Si": 0.0, "Hf": 0.59, "Li": 0.0, "Mg": 0.0}, "threshold_shift_V": -0.229, "largest_force_left_eV_per_angstrom": 0.119, "dopants": {"Li": {"effective_coordination_number": 2.27, "oxygen_bond_angstrom": 1.925, "share_of_its_oxygens_on_Si": 1.0, "share_of_its_oxygens_on_Hf": 0.0}, "Mg": {"effective_coordination_number": 4.36, "oxygen_bond_angstrom": 2.032, "share_of_its_oxygens_on_Si": 0.75, "share_of_its_oxygens_on_Hf": 0.58}}, "Si_O_Si_bridges": 39, "oxygens_on_one_Si": 19, "O_O_bonds": 0}, "structure_from_the_learned_potentials": {"cell_angstrom": [10.5, 10.5, 28.0], "elements": "O O Si O O O O O O Si Si O Si Si Si O O O Si O O O Si O O O Si Si O O Si O O O Si O Si O O Si O O O O O Si O Si O Si Si O O Si Si Si O O O O O Si O O O O Si Si O O O O Hf O O Hf Hf O O Hf O O O Hf O O O O O O O O O Hf O O O Hf Hf O O Hf O Hf O O Hf O Hf O Hf O O O Hf O Hf Hf O O O O O Hf Hf O Hf Hf Hf Hf O O O O O O Hf O O O O Hf O O Li O Mg Li O O O O Mg Mg Mg O Mg Mg O", "tags": "011110111000001011111011111000010110111000100010011000110110111011010101211221211111222112112222112221111222212121111222221121121111112211222222111111111111111", "positions_angstrom": [[4.499, 5.243, 8.185], [2.068, 2.707, 9.786], [4.191, 4.342, 12.801], [0.312, 5.902, 14.073], [3.799, 0.737, 14.117], [5.368, 9.921, 8.015], [6.636, 6.571, 13.22], [10.152, 9.63, 9.433], [8.868, 4.851, 11.14], [0.792, 3.009, 8.836], [7.914, 2.068, 6.561], [8.447, 5.785, 8.694], [2.76, 0.124, 5.821], [0.438, 2.083, 6.051], [8.37, 6.141, 10.278], [2.792, 8.955, 5.407], [5.344, 3.326, 13.238], [9.259, 7.444, 10.819], [9.357, 3.277, 11.382], [5.628, 7.611, 18.63], [2.789, 7.012, 10.567], [0.823, 3.657, 5.666], [3.44, 8.362, 11.024], [6.206, 0.971, 10.007], [0.11, 9.265, 12.044], [8.262, 2.046, 11.287], [1.875, 2.564, 11.401], [3.788, 9.513, 8.208], [1.086, 4.467, 8.117], [6.609, 2.054, 5.556], [2.963, 7.455, 6.238], [6.82, 6.555, 10.553], [4.731, 3.863, 5.931], [3.495, 5.24, 13.9], [5.866, 6.64, 11.857], [4.02, 1.155, 5.402], [2.384, 0.957, 14.926], [1.119, 5.114, 16.462], [6.18, 0.727, 12.558], [8.201, 5.135, 7.237], [9.337, 1.757, 5.808], [6.716, 5.608, 6.668], [8.855, 0.959, 14.417], [8.079, 3.522, 7.265], [2.84, 0.066, 7.44], [6.01, 0.874, 8.43], [4.804, 5.363, 11.594], [5.057, 2.26, 6.088], [9.622, 5.495, 6.467], [8.62, 2.567, 14.522], [7.205, 0.801, 11.309], [3.342, 8.028, 7.715], [1.396, 0.926, 5.36], [5.08, 5.308, 6.656], [1.424, 10.107, 12.51], [0.873, 6.427, 15.464], [7.493, 1.018, 7.752], [0.522, 3.282, 12.0], [5.181, 8.104, 15.038], [1.676, 6.366, 6.255], [4.952, 8.077, 11.764], [8.016, 10.225, 15.073], [9.991, 2.994, 9.773], [4.261, 6.503, 5.858], [3.531, 9.487, 9.822], [5.622, 10.303, 18.988], [0.707, 5.04, 6.604], [9.497, 9.136, 10.754], [0.707, 1.94, 7.633], [9.032, 3.374, 13.197], [5.08, 1.998, 7.701], [8.103, 9.904, 11.198], [9.092, 4.686, 21.1], [6.82, 2.636, 18.008], [8.63, 8.796, 14.76], [3.841, 2.099, 22.206], [7.341, 2.1, 22.208], [1.861, 2.52, 15.058], [5.59, 6.048, 22.581], [0.283, 0.765, 18.505], [2.114, 10.237, 18.915], [1.872, 7.503, 18.512], [9.124, 7.295, 18.694], [7.282, 6.501, 18.471], [0.337, 8.822, 20.824], [9.094, 3.243, 22.63], [3.84, 8.821, 20.822], [3.979, 5.5, 16.91], [9.158, 1.961, 18.295], [3.845, 6.1, 20.622], [3.93, 2.737, 18.206], [3.798, 8.559, 17.387], [7.335, 8.82, 20.823], [9.085, 9.934, 21.108], [7.339, 6.101, 20.622], [9.086, 0.8, 22.58], [2.098, 4.948, 18.906], [0.346, 6.147, 18.473], [5.588, 9.938, 21.111], [7.345, 3.571, 20.814], [2.09, 3.241, 22.624], [2.453, 3.577, 16.911], [1.321, 2.324, 17.838], [1.813, 8.839, 16.956], [9.256, 4.73, 18.771], [0.341, 6.102, 20.621], [5.593, 4.688, 21.099], [5.59, 0.803, 22.587], [0.338, 7.345, 22.211], [9.022, 10.094, 19.069], [3.839, 7.346, 22.21], [5.137, 0.568, 16.741], [9.085, 8.489, 22.635], [5.51, 5.065, 19.004], [8.573, 3.56, 17.306], [0.021, 7.294, 16.572], [5.448, 3.933, 17.305], [0.339, 2.098, 22.204], [2.089, 6.046, 22.577], [3.843, 3.57, 20.812], [2.089, 0.799, 22.578], [0.337, 0.851, 20.621], [0.138, 9.908, 17.057], [7.432, 0.762, 18.514], [7.336, 7.345, 22.212], [7.289, 7.737, 16.781], [3.825, 6.648, 18.593], [2.089, 9.933, 21.106], [5.647, 9.06, 16.768], [3.852, 0.75, 18.29], [7.857, 10.327, 16.748], [9.642, 3.286, 15.605], [1.732, 0.985, 11.698], [2.155, 7.458, 15.389], [3.847, 0.851, 20.623], [2.089, 8.488, 22.633], [5.459, 1.851, 14.533], [7.181, 5.058, 16.957], [7.336, 0.851, 20.624], [0.341, 3.571, 20.81], [5.586, 8.492, 22.64], [2.093, 4.685, 21.099], [9.089, 6.048, 22.579], [5.592, 3.245, 22.625], [10.412, 7.062, 12.532], [7.203, 2.725, 15.309], [3.924, 6.595, 15.143], [0.738, 0.059, 8.468], [6.419, 10.295, 14.773], [1.324, 0.017, 14.082], [2.749, 9.151, 12.3], [3.09, 3.418, 11.993], [7.195, 7.436, 14.796], [5.105, 9.586, 13.388], [0.45, 3.889, 14.034], [4.388, 3.102, 15.787], [3.722, 5.537, 9.812], [9.087, 8.644, 17.14], [2.569, 0.272, 16.401]]}, "structure_after_r2SCAN": {"cell_angstrom": [10.5, 10.5, 28.0], "elements": "O O Si O O O O O O Si Si O Si Si Si O O O Si O O O Si O O O Si Si O O Si O O O Si O Si O O Si O O O O O Si O Si O Si Si O O Si Si Si O O O O O Si O O O O Si Si O O O O Hf O O Hf Hf O O Hf O O O Hf O O O O O O O O O Hf O O O Hf Hf O O Hf O Hf O O Hf O Hf O Hf O O O Hf O Hf Hf O O O O O Hf Hf O Hf Hf Hf Hf O O O O O O Hf O O O O Hf O O Li O Mg Li O O O O Mg Mg Mg O Mg Mg O", "tags": "011110111000001011111011111000010110111000100010011000110110111011010101211221211111222112112222112221111222212121111222221121121111112211222222111111111111111", "positions_angstrom": [[4.499, 5.243, 8.185], [2.083, 2.664, 9.737], [4.22, 4.232, 12.709], [0.339, 5.928, 13.893], [3.876, 0.692, 13.942], [5.368, 9.921, 8.015], [6.524, 6.378, 13.183], [10.235, 9.658, 9.41], [8.933, 4.898, 11.113], [0.792, 3.009, 8.836], [7.914, 2.068, 6.561], [8.447, 5.785, 8.694], [2.76, 0.124, 5.821], [0.438, 2.083, 6.051], [8.381, 6.16, 10.26], [2.792, 8.955, 5.407], [5.442, 3.304, 13.136], [9.238, 7.488, 10.761], [9.379, 3.308, 11.34], [5.774, 7.576, 18.376], [2.73, 6.969, 10.494], [0.823, 3.657, 5.666], [3.412, 8.294, 10.969], [6.182, 0.991, 10.001], [0.094, 9.244, 12.014], [8.263, 2.09, 11.216], [1.899, 2.484, 11.349], [3.788, 9.513, 8.208], [1.086, 4.467, 8.117], [6.609, 2.054, 5.556], [2.963, 7.455, 6.238], [6.826, 6.536, 10.535], [4.731, 3.863, 5.931], [3.442, 5.116, 13.773], [5.82, 6.536, 11.789], [4.02, 1.155, 5.402], [2.481, 0.953, 14.77], [1.211, 5.097, 16.214], [6.235, 0.747, 12.51], [8.201, 5.135, 7.237], [9.337, 1.757, 5.808], [6.716, 5.608, 6.668], [8.904, 0.907, 14.123], [8.079, 3.522, 7.265], [2.84, 0.066, 7.44], [6.01, 0.874, 8.43], [4.759, 5.281, 11.486], [5.057, 2.26, 6.088], [9.622, 5.495, 6.467], [8.71, 2.505, 14.353], [7.241, 0.836, 11.248], [3.342, 8.028, 7.715], [1.396, 0.926, 5.36], [5.08, 5.308, 6.656], [1.432, 10.049, 12.456], [0.974, 6.44, 15.255], [7.493, 1.018, 7.752], [0.574, 3.246, 11.942], [5.238, 8.059, 14.867], [1.676, 6.366, 6.255], [4.922, 7.983, 11.701], [8.137, 10.131, 14.801], [9.99, 3.018, 9.746], [4.261, 6.503, 5.858], [3.523, 9.464, 9.814], [5.771, 10.253, 18.727], [0.707, 5.04, 6.604], [9.517, 9.165, 10.698], [0.707, 1.94, 7.633], [9.063, 3.414, 13.089], [5.08, 1.998, 7.701], [8.124, 9.941, 11.117], [9.231, 4.642, 20.834], [6.963, 2.633, 17.814], [8.718, 8.709, 14.399], [3.979, 2.055, 21.939], [7.479, 2.056, 21.941], [1.963, 2.502, 14.872], [5.728, 6.004, 22.314], [0.428, 0.764, 18.256], [2.24, 10.208, 18.683], [2.011, 7.469, 18.272], [9.261, 7.256, 18.493], [7.427, 6.458, 18.224], [0.475, 8.778, 20.558], [9.232, 3.2, 22.363], [3.979, 8.778, 20.554], [4.121, 5.482, 16.677], [9.283, 1.936, 18.104], [3.983, 6.056, 20.355], [4.084, 2.71, 17.991], [3.935, 8.601, 17.21], [7.473, 8.776, 20.556], [9.224, 9.89, 20.841], [7.477, 6.058, 20.355], [9.224, 0.756, 22.313], [2.236, 4.901, 18.635], [0.477, 6.13, 18.222], [5.727, 9.894, 20.844], [7.484, 3.527, 20.547], [2.228, 3.197, 22.357], [2.596, 3.59, 16.728], [1.453, 2.324, 17.63], [1.963, 8.833, 16.74], [9.382, 4.712, 18.534], [0.479, 6.058, 20.354], [5.732, 4.644, 20.832], [5.728, 0.759, 22.32], [0.476, 7.301, 21.944], [9.147, 10.043, 18.789], [3.978, 7.302, 21.944], [5.34, 0.6, 16.518], [9.223, 8.446, 22.368], [5.663, 5.034, 18.743], [8.702, 3.522, 17.098], [0.136, 7.303, 16.37], [5.596, 3.9, 17.045], [0.477, 2.054, 21.937], [2.227, 6.002, 22.31], [3.981, 3.526, 20.545], [2.227, 0.755, 22.31], [0.475, 0.807, 20.354], [0.297, 9.908, 16.81], [7.559, 0.742, 18.24], [7.474, 7.302, 21.945], [7.453, 7.746, 16.564], [3.972, 6.642, 18.349], [2.227, 9.889, 20.838], [5.788, 9.039, 16.55], [3.998, 0.733, 18.062], [8.055, 10.307, 16.47], [9.778, 3.155, 15.428], [1.717, 0.907, 11.612], [2.282, 7.434, 15.181], [3.985, 0.807, 20.356], [2.227, 8.445, 22.366], [5.568, 1.752, 14.385], [7.33, 5.04, 16.689], [7.475, 0.808, 20.357], [0.479, 3.527, 20.543], [5.724, 8.448, 22.372], [2.231, 4.641, 20.832], [9.228, 6.004, 22.312], [5.73, 3.202, 22.358], [10.282, 7.164, 12.522], [7.312, 2.658, 15.171], [4.029, 6.522, 14.902], [0.863, 0.065, 8.46], [6.518, 10.155, 14.601], [1.39, -0.034, 14.025], [2.731, 9.073, 12.248], [3.167, 3.247, 11.924], [7.295, 7.343, 14.615], [5.124, 9.51, 13.269], [0.571, 3.902, 13.936], [4.476, 3.064, 15.593], [3.625, 5.459, 9.768], [9.235, 8.673, 17.033], [2.738, 0.295, 16.244]]}, "run_times": ["melt and quench of 2 cells with the learned potential PET-MAD, 64 runs (159 atoms): 2,486 to 4,878 s each on 4 vCPUs (AMD EPYC, Intel Xeon).", "r²SCAN relaxation, 127 runs (159 atoms): 87 to 1,360 s each on 16 vCPUs (AMD EPYC, Intel Xeon).", "HSE06 single point, 4 runs (159 atoms): 569 to 758 s each on 16 vCPUs (Intel Xeon)."]}